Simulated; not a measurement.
{"material": "Pt₂Si on AlN(000-1)", "family": "contacts to nitride semiconductors", "design": {"semiconductor": "AlN", "face": "(000-1)", "contact": "Pt2Si"}, "name": "Pt₂Si on AlN(000-1)", "semiconductor": "AlN", "semiconductor_face": "(000-1)", "contact": "Pt2Si", "contact_structure": "ThH₂ type", "contact_space_group": "I4/mmm", "spin": "none, so any magnetic order is left out", "terminating_element": null, "segregated_element": null, "method": "Periodic cells of alternating semiconductor and contact, each with two interfaces and its own orientation of the contact, which takes the strain. The learned potential PET-MAD chose each cell's endings and arrangement. Our DFT code then relaxed all but the semiconductor's middle in r²SCAN (PAW, 480 eV). A barrier joins r²SCAN's Fermi level to the bulk's HSE06 band edges through the electrostatic potential in that middle, with spin–orbit coupling in the valence edge. It is the named face's, and the interface energy is the mean of that face's and the opposite one's. The interface energy is against the bulk semiconductor and the strained contact, whose strain energy is the learned potential's, at the chemical potentials given, which are in the middle of any range that is left free, and against the pure element for any added atoms. That with no reservoir has each cell at the potentials that favour it least, of those that the two crystals allow. A relaxation has settled once its forces are under 0.12 eV/Å and the next step promises under 0.03 eV, or once they are under 0.35 eV/Å and two steps have gained under 0.03 eV.", "check_against_measurements": {"summary": "This method failed its comparison with measurements on such contacts. Against published electron barriers of 13 contacts on GaN and AlN, it was 1.16 eV off (root mean square), though studies of n-type and p-type layers differ by more than that among themselves. Within one study, the difference between two contacts was 1.00 eV off, which is worse than the 0.42 eV of predicting none. AlGaN₂, BN, most compounds and interface energies are unchecked. That comparison came before the search was made to favour stoichiometric faces, and a rerun of most of its cases was still worse than predicting none. The calculated gaps of GaN and AlN are 3.15 and 5.61 eV, against a measured 3.43 (Liu et al., MRS Proceedings) and 6.02 (Physical Review B 82, 075208, 2010). So these values are this method's, and aren't known to be a real contact's.", "properties": {}}, "notes": ["on this polar face the barrier is rough, as the potential's slope in the semiconductor's middle is followed in a straight line to the face", "every interface is clean and at 0 K; the search lets the outer 3 to 4 Å of each crystal mix, which for a reactive metal can take up most or all of the contact, as that may be only 11 Å thick", "the search is short and can miss the lowest arrangement, and the barriers have no image lowering or band bending", "the k-mesh is shifted to leave out the zone's centre, so states at a band's very edge aren't sampled; a negative barrier means that the Fermi level lies in the band, and its size is rough", "VASP supplied the band edges' small steps from the k-mesh to the true extrema, and the spin–orbit shift", "in choosing the cells, any more or less N than a stoichiometric face has was priced at whichever end of the semiconductor's range of chemical potentials favours it least", "the search could add or remove outer atoms, so the element that meets the contact needn't be the one that usually ends this face"], "caution": "Some of these results are doubtful; see the notes after them.", "electron_barrier_eV": 2.27, "hole_barrier_eV": 3.33, "hse06_band_gap_eV": 5.61, "interface_energy_J_per_m2": 1.98, "interface_energy_with_no_reservoir_J_per_m2": 2.21, "values_are": "means over the cells", "cells_without_a_result": 0, "barrier_standard_error_eV": 0.61, "barrier_standard_error_is": "from these cells' scatter", "chemical_potentials_against_the_elements_eV": {"Al": -1.63, "N": -1.63, "Pt": -0.58, "Si": -1.16}, "cells": [{"contact_face": "(101)", "contact_strains_percent": [4.2, -0.4], "area_angstrom2": 58.5, "formula": "Al63N63Pt30Si18", "electron_barrier_eV": 1.17, "hole_barrier_eV": 4.44, "interface_energy_J_per_m2": 2.02, "rough_electron_barrier_at_the_opposite_face_eV": 3.21, "k_mesh": [4, 4, 1], "largest_force_eV_per_angstrom": 0.032, "relaxation_settled": true, "thickest_mixed_layer_angstrom": 0.0, "contact_atoms": 48, "contact_atoms_over_3.6_angstrom_from_the_semiconductors": 29, "structure_from_the_learned_potential": {"lattice_angstrom": [[6.212, 5.38, 0.0], [-7.765, 2.69, 0.0], [-1.38, 2.759, 35.549]], "species": ["Pt", "Pt", "Pt", "Pt", "Pt", "Pt", "Pt", "Pt", "Si", "Si", "Si", "Si", "Pt", "Pt", "Pt", "Pt", "Al", "Al", "Al", "Al", "Al", "Al", "Al", "N", "N", "N", "N", "N", "N", "N", "Al", "Al", "Al", "Al", "Al", "Al", "Al", "N", "N", "N", "N", "N", "N", "N", "Al", "Al", "Al", "Al", "Al", "Al", "Al", "N", "N", "N", "N", "N", "N", "N", "Al", "Al", "Al", "Al", "Al", "Al", "Al", "N", "N", "N", "N", "N", "N", "N", "Al", "Al", "Al", "Al", "Al", "Al", "Al", "N", "N", "N", "N", "N", "N", "N", "Al", "Al", "Al", "Al", "Al", "Al", "Al", "N", "N", "N", "N", "N", "N", "N", "Al", "Al", "Al", "Al", "Al", "Al", "Al", "N", "N", "N", "N", "N", "N", "N", "Al", "Al", "Al", "Al", "Al", "Al", "Al", "N", "N", "N", "N", "N", "N", "N", "Al", "Al", "Al", "Al", "Al", "Al", "Al", "N", "N", "N", "N", "N", "N", "N", "Si", "Si", "Si", "Si", "Si", "Si", "Pt", "Pt", "Pt", "Pt", "Pt", "Pt", "Pt", "Pt", "Pt", "Pt", "Si", "Si", "Si", "Si", "Pt", "Pt", "Pt", "Pt", "Pt", "Pt", "Pt", "Pt", "Si", "Si", "Si", "Si"], "cartesian_positions_angstrom": [[-6.209, 3.587, -15.594], [-3.109, 6.265, -15.547], [-2.307, 2.239, -15.544], [0.776, 4.938, -15.547], [2.312, 3.089, -14.0], [-4.683, 1.832, -13.996], [-0.722, 0.448, -13.996], [-1.547, 4.48, -13.979], [-6.207, 3.584, -13.057], [-3.102, 6.255, -13.035], [-2.307, 2.248, -13.033], [0.764, 4.938, -13.033], [3.11, 5.374, -12.753], [-3.889, 4.002, -12.495], [0.035, 2.691, -12.494], [-0.793, 6.743, -12.494], [3.106, 5.379, -10.296], [-4.622, 2.761, -10.284], [1.473, 2.686, -10.283], [-1.508, 8.001, -10.283], [-3.157, 5.305, -10.257], [-1.461, 2.682, -10.256], [-0.038, 5.461, -10.254], [-1.509, 0.868, -9.728], [1.556, 6.327, -9.727], [3.061, 3.562, -9.727], [-6.212, 3.586, -9.67], [-3.034, 3.539, -9.621], [-1.629, 6.238, -9.619], [0.006, 3.67, -9.617], [-1.541, 0.889, -7.776], [1.554, 6.29, -7.775], [3.093, 3.58, -7.776], [-6.212, 3.586, -7.745], [-3.09, 3.574, -7.714], [-1.573, 6.269, -7.713], [0.003, 3.607, -7.712], [3.106, 5.379, -7.212], [-4.658, 2.69, -7.177], [-1.554, 8.068, -7.177], [1.552, 2.69, -7.177], [0.005, 5.4, -7.168], [-1.538, 2.675, -7.168], [-3.126, 5.373, -7.168], [-4.659, 2.687, -5.265], [-3.113, 5.38, -5.259], [-1.549, 2.682, -5.259], [0.005, 5.386, -5.259], [-0.001, 0.002, -5.265], [1.556, 2.69, -5.265], [3.107, 5.379, -5.282], [-6.212, 3.586, -4.686], [3.103, 3.59, -4.685], [-3.105, 3.584, -4.687], [-1.556, 6.276, -4.687], [-1.556, 0.891, -4.685], [0.001, 3.588, -4.687], [1.558, 6.276, -4.685], [-6.212, 3.586, -2.781], [3.106, 3.586, -2.781], [-3.106, 3.586, -2.781], [-1.553, 6.276, -2.781], [-1.553, 0.897, -2.781], [0.0, 3.586, -2.781], [1.553, 6.276, -2.781], [-4.659, 2.69, -2.193], [-3.106, 5.38, -2.193], [-1.553, 2.69, -2.193], [0.0, 5.38, -2.193], [0.0, 0.0, -2.193], [1.553, 2.69, -2.193], [3.106, 5.38, -2.193], [-4.659, 2.69, -0.294], [-3.106, 5.38, -0.294], [-1.553, 2.69, -0.294], [0.0, 5.38, -0.294], [0.0, 0.0, -0.294], [1.553, 2.69, -0.294], [3.106, 5.38, -0.294], [-6.212, 3.586, 0.294], [3.106, 3.586, 0.294], [-3.106, 3.586, 0.294], [-1.553, 6.276, 0.294], [-1.553, 0.897, 0.294], [0.0, 3.586, 0.294], [1.553, 6.276, 0.294], [-6.212, 3.586, 2.193], [3.106, 3.586, 2.193], [-3.106, 3.586, 2.193], [-1.553, 6.276, 2.193], [-1.553, 0.897, 2.193], [0.0, 3.586, 2.193], [1.553, 6.276, 2.193], [-4.659, 2.69, 2.781], [-3.106, 5.38, 2.781], [-1.553, 2.69, 2.781], [0.0, 5.38, 2.781], [0.0, 0.0, 2.781], [1.553, 2.69, 2.781], [3.106, 5.38, 2.781], [-4.66, 2.686, 4.668], [-3.105, 5.379, 4.669], [-1.552, 2.689, 4.663], [0.004, 5.378, 4.662], [0.002, 0.003, 4.669], [1.554, 2.691, 4.669], [3.107, 5.382, 4.661], [-6.21, 3.588, 5.291], [3.105, 3.597, 5.284], [-3.105, 3.578, 5.281], [-1.546, 6.274, 5.276], [-1.558, 0.898, 5.293], [-0.004, 3.588, 5.287], [1.555, 6.269, 5.298], [-1.545, 6.276, 7.145], [-3.106, 3.564, 7.152], [3.098, 3.607, 7.159], [0.001, 3.592, 7.162], [-1.559, 0.899, 7.17], [-6.212, 3.59, 7.173], [1.558, 6.269, 7.176], [-3.109, 5.371, 7.721], [6.196, 5.371, 7.771], [1.551, 2.711, 7.781], [-4.656, 2.67, 7.797], [-1.54, 2.69, 7.819], [0.004, 5.382, 7.828], [3.11, 5.394, 7.869], [-3.127, 5.349, 9.55], [-7.752, 2.699, 9.633], [1.548, 2.677, 9.656], [-4.688, 2.672, 9.674], [-1.524, 2.691, 9.691], [0.004, 5.38, 9.699], [3.129, 5.395, 9.764], [-6.222, 3.582, 10.143], [-3.117, 3.555, 10.215], [-1.6, 6.273, 10.219], [3.128, 3.567, 10.254], [0.018, 3.614, 10.366], [-1.502, 0.914, 10.39], [1.539, 6.273, 10.427], [-1.938, 6.012, 11.933], [-3.158, 3.856, 11.977], [3.291, 3.175, 12.003], [-0.994, 1.004, 12.15], [0.214, 3.415, 12.18], [1.394, 6.286, 12.24], [1.373, 1.342, 12.295], [-1.659, 2.814, 13.431], [2.045, 4.373, 13.465], [-0.445, 5.458, 13.477], [4.772, 4.596, 13.494], [-4.428, 2.729, 13.563], [-6.835, 2.446, 15.053], [-3.666, 5.03, 15.195], [3.302, 6.337, 15.259], [0.176, 3.652, 15.452], [-4.51, 2.785, 15.984], [-0.608, 1.425, 15.85], [-1.367, 5.518, 15.875], [2.542, 4.079, 15.938], [-2.191, 3.21, 16.798], [1.737, 1.838, 16.798], [0.962, 5.949, 16.794], [4.874, 4.564, 16.75], [-4.484, 2.766, 18.423], [-0.612, 1.406, 18.37], [-1.374, 5.461, 18.359], [2.528, 4.093, 18.384], [0.95, 5.895, 19.179], [4.844, 4.558, 19.177], [-2.145, 3.209, 19.182], [1.724, 1.867, 19.189]]}, "structure_relaxed_in_r2scan": {"lattice_angstrom": [[6.212, 5.38, 0.0], [-7.765, 2.69, 0.0], [-1.426, 2.79, 35.515]], "species": ["Pt", "Pt", "Pt", "Pt", "Pt", "Pt", "Pt", "Pt", "Si", "Si", "Si", "Si", "Pt", "Pt", "Pt", "Pt", "Al", "Al", "Al", "Al", "Al", "Al", "Al", "N", "N", "N", "N", "N", "N", "N", "Al", "Al", "Al", "Al", "Al", "Al", "Al", "N", "N", "N", "N", "N", "N", "N", "Al", "Al", "Al", "Al", "Al", "Al", "Al", "N", "N", "N", "N", "N", "N", "N", "Al", "Al", "Al", "Al", "Al", "Al", "Al", "N", "N", "N", "N", "N", "N", "N", "Al", "Al", "Al", "Al", "Al", "Al", "Al", "N", "N", "N", "N", "N", "N", "N", "Al", "Al", "Al", "Al", "Al", "Al", "Al", "N", "N", "N", "N", "N", "N", "N", "Al", "Al", "Al", "Al", "Al", "Al", "Al", "N", "N", "N", "N", "N", "N", "N", "Al", "Al", "Al", "Al", "Al", "Al", "Al", "N", "N", "N", "N", "N", "N", "N", "Al", "Al", "Al", "Al", "Al", "Al", "Al", "N", "N", "N", "N", "N", "N", "N", "Si", "Si", "Si", "Si", "Si", "Si", "Pt", "Pt", "Pt", "Pt", "Pt", "Pt", "Pt", "Pt", "Pt", "Pt", "Si", "Si", "Si", "Si", "Pt", "Pt", "Pt", "Pt", "Pt", "Pt", "Pt", "Pt", "Si", "Si", "Si", "Si"], "cartesian_positions_angstrom": [[-6.205, 3.578, -15.612], [-3.1, 6.264, -15.572], [-2.308, 2.236, -15.563], [0.777, 4.92, -15.575], [2.309, 3.096, -14.032], [-4.673, 1.827, -14.028], [-0.716, 0.439, -14.03], [-1.538, 4.479, -14.011], [-6.201, 3.58, -13.066], [-3.096, 6.245, -13.085], [-2.305, 2.251, -13.069], [0.77, 4.94, -13.062], [3.121, 5.375, -12.773], [-3.893, 4.005, -12.521], [0.037, 2.685, -12.522], [-0.793, 6.746, -12.518], [3.104, 5.382, -10.323], [-4.614, 2.778, -10.315], [1.458, 2.689, -10.314], [-1.507, 7.983, -10.312], [-3.165, 5.293, -10.271], [-1.455, 2.68, -10.274], [-0.043, 5.477, -10.275], [-1.509, 0.865, -9.724], [1.558, 6.335, -9.724], [3.056, 3.565, -9.726], [-6.216, 3.587, -9.674], [-3.026, 3.532, -9.604], [-1.642, 6.231, -9.604], [0.005, 3.685, -9.614], [-1.539, 0.888, -7.803], [1.553, 6.295, -7.803], [3.091, 3.579, -7.803], [-6.213, 3.587, -7.776], [-3.086, 3.572, -7.733], [-1.577, 6.266, -7.733], [0.002, 3.612, -7.739], [3.105, 5.38, -7.206], [-4.66, 2.692, -7.168], [-1.552, 8.068, -7.168], [1.55, 2.691, -7.171], [0.006, 5.404, -7.157], [-1.534, 2.673, -7.156], [-3.131, 5.373, -7.154], [-4.661, 2.688, -5.276], [-3.116, 5.38, -5.267], [-1.548, 2.682, -5.268], [0.004, 5.388, -5.268], [-0.001, 0.002, -5.276], [1.555, 2.69, -5.278], [3.106, 5.38, -5.295], [-6.212, 3.587, -4.674], [3.102, 3.592, -4.674], [-3.105, 3.583, -4.674], [-1.556, 6.277, -4.674], [-1.556, 0.891, -4.673], [0.002, 3.589, -4.674], [1.559, 6.277, -4.673], [-6.212, 3.586, -2.781], [3.106, 3.586, -2.781], [-3.106, 3.586, -2.781], [-1.553, 6.276, -2.781], [-1.553, 0.897, -2.781], [0.0, 3.586, -2.781], [1.553, 6.276, -2.781], [-4.659, 2.69, -2.193], [-3.106, 5.38, -2.193], [-1.553, 2.69, -2.193], [0.0, 5.38, -2.193], [0.0, 0.0, -2.193], [1.553, 2.69, -2.193], [3.106, 5.38, -2.193], [-4.659, 2.69, -0.294], [-3.106, 5.38, -0.294], [-1.553, 2.69, -0.294], [0.0, 5.38, -0.294], [0.0, 0.0, -0.294], [1.553, 2.69, -0.294], [3.106, 5.38, -0.294], [-6.212, 3.586, 0.294], [3.106, 3.586, 0.294], [-3.106, 3.586, 0.294], [-1.553, 6.276, 0.294], [-1.553, 0.897, 0.294], [0.0, 3.586, 0.294], [1.553, 6.276, 0.294], [-6.212, 3.586, 2.193], [3.106, 3.586, 2.193], [-3.106, 3.586, 2.193], [-1.553, 6.276, 2.193], [-1.553, 0.897, 2.193], [0.0, 3.586, 2.193], [1.553, 6.276, 2.193], [-4.659, 2.69, 2.781], [-3.106, 5.38, 2.781], [-1.553, 2.69, 2.781], [0.0, 5.38, 2.781], [0.0, 0.0, 2.781], [1.553, 2.69, 2.781], [3.106, 5.38, 2.781], [-4.662, 2.686, 4.681], [-3.104, 5.378, 4.677], [-1.552, 2.688, 4.67], [0.004, 5.376, 4.668], [0.004, 0.002, 4.682], [1.555, 2.688, 4.682], [3.107, 5.381, 4.666], [-6.208, 3.587, 5.29], [3.109, 3.597, 5.275], [-3.102, 3.578, 5.269], [-1.544, 6.271, 5.266], [-1.559, 0.897, 5.281], [-0.004, 3.588, 5.275], [1.556, 6.265, 5.284], [-1.545, 6.272, 7.15], [-3.1, 3.56, 7.157], [3.102, 3.607, 7.166], [0.006, 3.594, 7.165], [-1.56, 0.896, 7.174], [-6.207, 3.587, 7.203], [1.563, 6.263, 7.178], [-3.108, 5.366, 7.707], [6.19, 5.364, 7.739], [1.555, 2.718, 7.75], [-4.642, 2.661, 7.761], [-1.532, 2.688, 7.792], [0.005, 5.384, 7.805], [3.111, 5.39, 7.85], [-3.126, 5.345, 9.555], [-7.75, 2.694, 9.626], [1.55, 2.676, 9.652], [-4.677, 2.666, 9.667], [-1.516, 2.689, 9.689], [0.007, 5.383, 9.707], [3.123, 5.386, 9.783], [-6.212, 3.576, 10.026], [-3.105, 3.552, 10.178], [-1.599, 6.27, 10.191], [3.129, 3.556, 10.235], [0.025, 3.614, 10.326], [-1.501, 0.91, 10.347], [1.539, 6.28, 10.407], [-1.945, 5.995, 11.919], [-3.116, 3.88, 11.958], [3.242, 3.135, 12.017], [-0.993, 0.998, 12.121], [0.242, 3.412, 12.176], [1.369, 6.344, 12.25], [1.347, 1.328, 12.23], [-1.643, 2.785, 13.4], [2.052, 4.424, 13.439], [-0.439, 5.417, 13.44], [4.757, 4.608, 13.443], [-4.438, 2.806, 13.533], [-6.823, 2.399, 15.015], [-3.741, 5.056, 15.182], [3.304, 6.338, 15.228], [0.151, 3.656, 15.438], [-4.525, 2.794, 15.949], [-0.603, 1.406, 15.824], [-1.411, 5.51, 15.821], [2.503, 4.114, 15.937], [-2.229, 3.224, 16.731], [1.704, 1.848, 16.755], [0.928, 5.97, 16.744], [4.848, 4.56, 16.687], [-4.52, 2.788, 18.381], [-0.654, 1.421, 18.312], [-1.41, 5.47, 18.297], [2.494, 4.122, 18.342], [0.913, 5.92, 19.125], [4.815, 4.569, 19.119], [-2.179, 3.235, 19.123], [1.683, 1.883, 19.132]]}}, {"contact_face": "(110)", "contact_strains_percent": [4.2, -3.5], "area_angstrom2": 33.4, "formula": "Al36N36Pt20Si10", "electron_barrier_eV": 3.3, "hole_barrier_eV": 2.31, "interface_energy_J_per_m2": 1.91, "rough_electron_barrier_at_the_opposite_face_eV": 3.37, "k_mesh": [6, 4, 1], "largest_force_eV_per_angstrom": 0.097, "relaxation_settled": true, "thickest_mixed_layer_angstrom": 0.0, "contact_atoms": 30, "contact_atoms_over_3.6_angstrom_from_the_semiconductors": 20, "structure_from_the_learned_potential": {"lattice_angstrom": [[4.659, 2.69, 0.0], [-3.106, 5.38, 0.0], [1.063, -1.164, 37.099]], "species": ["Pt", "Pt", "Pt", "Pt", "Si", "Si", "Pt", "Pt", "Pt", "Pt", "Al", "Al", "Al", "Al", "N", "N", "N", "N", "Al", "Al", "Al", "Al", "N", "N", "N", "N", "Al", "Al", "Al", "Al", "N", "N", "N", "N", "Al", "Al", "Al", "Al", "N", "N", "N", "N", "Al", "Al", "Al", "Al", "N", "N", "N", "N", "Al", "Al", "Al", "Al", "N", "N", "N", "N", "Al", "Al", "Al", "Al", "N", "N", "N", "N", "Al", "Al", "Al", "Al", "N", "N", "N", "N", "Al", "Al", "Al", "Al", "N", "N", "N", "N", "Si", "Si", "Pt", "Pt", "Pt", "Pt", "Si", "Si", "Pt", "Pt", "Pt", "Pt", "Si", "Si", "Pt", "Pt", "Pt", "Pt", "Si", "Si"], "cartesian_positions_angstrom": [[1.975, 4.566, -15.669], [0.283, 2.112, -15.669], [-2.327, 4.668, -15.321], [-0.226, 6.408, -15.322], [1.032, 1.267, -13.571], [1.619, 5.638, -13.573], [-0.535, 5.078, -12.712], [1.022, 7.749, -12.709], [1.655, 3.345, -12.677], [-0.932, 2.447, -12.675], [-0.017, 5.364, -10.283], [4.637, 2.683, -10.282], [1.553, 2.73, -10.258], [-1.519, 2.67, -10.256], [1.56, 6.254, -9.715], [1.537, 0.914, -9.715], [3.111, 3.583, -9.627], [-0.0, 3.593, -9.627], [1.555, 6.27, -7.774], [1.548, 0.901, -7.774], [3.107, 3.585, -7.732], [-0.001, 3.589, -7.733], [-3.098, 5.372, -7.185], [-0.003, 5.39, -7.185], [3.1, 5.381, -7.167], [1.552, 2.684, -7.168], [3.103, 5.381, -5.263], [-0.001, 5.385, -5.272], [0.004, -0.004, -5.272], [1.553, 2.686, -5.264], [1.55, 6.276, -4.682], [1.552, 0.894, -4.682], [3.109, 3.584, -4.687], [0.0, 3.589, -4.687], [1.553, 6.276, -2.781], [1.553, 0.897, -2.781], [3.106, 3.586, -2.781], [0.0, 3.586, -2.781], [3.106, 5.38, -2.193], [0.0, 5.38, -2.193], [0.0, 0.0, -2.193], [1.553, 2.69, -2.193], [3.106, 5.38, -0.294], [0.0, 5.38, -0.294], [0.0, 0.0, -0.294], [1.553, 2.69, -0.294], [1.553, 6.276, 0.294], [1.553, 0.897, 0.294], [3.106, 3.586, 0.294], [0.0, 3.586, 0.294], [1.553, 6.276, 2.193], [1.553, 0.897, 2.193], [3.106, 3.586, 2.193], [0.0, 3.586, 2.193], [3.106, 5.38, 2.781], [0.0, 5.38, 2.781], [0.0, 0.0, 2.781], [1.553, 2.69, 2.781], [3.108, 5.382, 4.684], [0.004, 5.378, 4.684], [-0.002, 0.001, 4.673], [1.553, 2.686, 4.673], [1.554, 6.284, 5.279], [1.549, 0.894, 5.273], [3.102, 3.583, 5.273], [0.008, 3.582, 5.279], [3.1, 3.586, 7.164], [-1.556, 6.271, 7.164], [0.013, 3.576, 7.178], [1.55, 6.292, 7.178], [3.105, 5.375, 7.739], [-0.004, 5.38, 7.74], [1.573, 2.665, 7.801], [-0.011, 0.028, 7.802], [-1.557, 2.75, 9.623], [0.053, 5.342, 9.625], [1.535, 2.651, 9.707], [4.619, 2.69, 9.708], [0.011, 3.57, 10.151], [1.548, 6.289, 10.152], [3.046, 3.651, 10.334], [-1.524, 6.189, 10.334], [2.665, 4.051, 12.041], [-1.375, 5.665, 12.043], [0.163, 3.799, 12.415], [1.816, 6.318, 12.417], [-0.081, 1.048, 13.417], [2.416, 2.102, 13.417], [0.487, 3.151, 14.698], [1.413, 6.93, 14.7], [0.957, 5.034, 16.171], [0.187, 1.006, 16.148], [-1.38, 3.699, 16.173], [2.512, 2.359, 16.149], [-0.976, 5.714, 17.541], [2.9, 4.375, 17.541], [-1.275, 3.713, 18.999], [2.57, 2.33, 18.918], [1.019, 5.121, 19.0], [0.19, 1.075, 18.915], [1.492, 7.18, 20.447], [0.742, 3.1, 20.453]]}, "structure_relaxed_in_r2scan": {"lattice_angstrom": [[4.659, 2.69, 0.0], [-3.106, 5.38, 0.0], [0.966, -1.225, 37.14]], "species": ["Pt", "Pt", "Pt", "Pt", "Si", "Si", "Pt", "Pt", "Pt", "Pt", "Al", "Al", "Al", "Al", "N", "N", "N", "N", "Al", "Al", "Al", "Al", "N", "N", "N", "N", "Al", "Al", "Al", "Al", "N", "N", "N", "N", "Al", "Al", "Al", "Al", "N", "N", "N", "N", "Al", "Al", "Al", "Al", "N", "N", "N", "N", "Al", "Al", "Al", "Al", "N", "N", "N", "N", "Al", "Al", "Al", "Al", "N", "N", "N", "N", "Al", "Al", "Al", "Al", "N", "N", "N", "N", "Al", "Al", "Al", "Al", "N", "N", "N", "N", "Si", "Si", "Pt", "Pt", "Pt", "Pt", "Si", "Si", "Pt", "Pt", "Pt", "Pt", "Si", "Si", "Pt", "Pt", "Pt", "Pt", "Si", "Si"], "cartesian_positions_angstrom": [[1.986, 4.518, -15.629], [0.249, 2.148, -15.629], [-2.238, 4.689, -15.322], [-0.162, 6.474, -15.322], [1.104, 1.325, -13.57], [1.702, 5.67, -13.57], [-0.446, 5.116, -12.759], [1.103, 7.812, -12.759], [1.733, 3.372, -12.658], [-0.871, 2.502, -12.658], [-0.025, 5.349, -10.299], [4.62, 2.682, -10.299], [1.54, 2.725, -10.261], [-1.528, 2.66, -10.261], [1.547, 6.25, -9.717], [1.528, 0.904, -9.717], [3.101, 3.575, -9.614], [-0.012, 3.587, -9.614], [1.546, 6.266, -7.79], [1.541, 0.895, -7.79], [3.099, 3.578, -7.737], [-0.01, 3.584, -7.737], [-3.103, 5.367, -7.179], [-0.01, 5.388, -7.179], [3.091, 5.377, -7.162], [1.543, 2.678, -7.162], [3.097, 5.378, -5.267], [-0.005, 5.383, -5.276], [0.001, -0.006, -5.276], [1.548, 2.683, -5.267], [1.547, 6.274, -4.677], [1.548, 0.892, -4.677], [3.104, 3.582, -4.683], [-0.005, 3.587, -4.683], [1.553, 6.276, -2.781], [1.553, 0.897, -2.781], [3.106, 3.586, -2.781], [0.0, 3.586, -2.781], [3.106, 5.38, -2.193], [0.0, 5.38, -2.193], [0.0, 0.0, -2.193], [1.553, 2.69, -2.193], [3.106, 5.38, -0.294], [0.0, 5.38, -0.294], [0.0, 0.0, -0.294], [1.553, 2.69, -0.294], [1.553, 6.276, 0.294], [1.553, 0.897, 0.294], [3.106, 3.586, 0.294], [0.0, 3.586, 0.294], [1.553, 6.276, 2.193], [1.553, 0.897, 2.193], [3.106, 3.586, 2.193], [0.0, 3.586, 2.193], [3.106, 5.38, 2.781], [0.0, 5.38, 2.781], [0.0, 0.0, 2.781], [1.553, 2.69, 2.781], [3.104, 5.383, 4.69], [0.001, 5.378, 4.69], [-0.005, 0.001, 4.676], [1.55, 2.686, 4.676], [1.55, 6.286, 5.276], [1.545, 0.894, 5.265], [3.099, 3.582, 5.265], [0.006, 3.581, 5.276], [3.096, 3.586, 7.162], [-1.56, 6.271, 7.162], [0.01, 3.571, 7.185], [1.543, 6.295, 7.185], [3.097, 5.374, 7.724], [-0.011, 5.378, 7.724], [1.573, 2.663, 7.791], [-0.015, 0.034, 7.791], [-1.575, 2.753, 9.616], [0.041, 5.334, 9.616], [1.531, 2.646, 9.708], [4.608, 2.697, 9.708], [0.002, 3.56, 10.116], [1.528, 6.296, 10.116], [3.034, 3.656, 10.325], [-1.532, 6.184, 10.325], [2.67, 4.052, 12.041], [-1.37, 5.672, 12.041], [0.157, 3.773, 12.385], [1.789, 6.326, 12.385], [-0.083, 1.03, 13.426], [2.399, 2.11, 13.426], [0.476, 3.182, 14.658], [1.436, 6.899, 14.658], [0.974, 5.036, 16.157], [0.21, 1.053, 16.152], [-1.37, 3.716, 16.157], [2.564, 2.356, 16.152], [-0.958, 5.731, 17.541], [2.925, 4.386, 17.541], [-1.276, 3.712, 19.012], [2.58, 2.373, 18.939], [1.017, 5.121, 19.012], [0.232, 1.059, 18.939], [1.492, 7.151, 20.453], [0.72, 3.109, 20.453]]}}, {"contact_face": "(112)", "contact_strains_percent": [1.5, -3.5], "area_angstrom2": 66.8, "formula": "Al72N72Pt41Si22", "electron_barrier_eV": 2.36, "hole_barrier_eV": 3.25, "interface_energy_J_per_m2": 2.02, "rough_electron_barrier_at_the_opposite_face_eV": 3.07, "k_mesh": [6, 2, 1], "largest_force_eV_per_angstrom": 0.036, "relaxation_settled": true, "thickest_mixed_layer_angstrom": 0.0, "contact_atoms": 63, "contact_atoms_over_3.6_angstrom_from_the_semiconductors": 45, "structure_from_the_learned_potential": {"lattice_angstrom": [[4.659, 2.69, 0.0], [-6.212, 10.759, 0.0], [0.218, -0.16, 37.42]], "species": ["Pt", "Pt", "Si", "Pt", "Pt", "Si", "Si", "Pt", "Pt", "Si", "Si", "Si", "Pt", "Pt", "Pt", "Pt", "Pt", "Pt", "Pt", "Al", "Al", "Al", "Al", "Al", "Al", "Al", "Al", "N", "N", "N", "N", "N", "N", "N", "N", "Al", "Al", "Al", "Al", "Al", "Al", "Al", "Al", "N", "N", "N", "N", "N", "N", "N", "N", "Al", "Al", "Al", "Al", "Al", "Al", "Al", "Al", "N", "N", "N", "N", "N", "N", "N", "N", "Al", "Al", "Al", "Al", "Al", "Al", "Al", "Al", "N", "N", "N", "N", "N", "N", "N", "N", "Al", "Al", "Al", "Al", "Al", "Al", "Al", "Al", "N", "N", "N", "N", "N", "N", "N", "N", "Al", "Al", "Al", "Al", "Al", "Al", "Al", "Al", "N", "N", "N", "N", "N", "N", "N", "N", "Al", "Al", "Al", "Al", "Al", "Al", "Al", "Al", "N", "N", "N", "N", "N", "N", "N", "N", "Al", "Al", "Al", "Al", "Al", "Al", "Al", "Al", "N", "N", "N", "N", "N", "N", "N", "N", "Al", "Al", "Al", "Al", "Al", "Al", "Al", "Al", "N", "N", "N", "N", "N", "N", "N", "N", "Si", "Si", "Si", "Pt", "Si", "Pt", "Pt", "Pt", "Pt", "Pt", "Pt", "Pt", "Si", "Si", "Pt", "Si", "Pt", "Si", "Si", "Si", "Pt", "Pt", "Pt", "Pt", "Pt", "Pt", "Si", "Si", "Si", "Pt", "Pt", "Pt", "Pt", "Pt", "Pt", "Si", "Si", "Si", "Pt", "Pt", "Pt", "Pt", "Pt", "Pt"], "cartesian_positions_angstrom": [[2.436, 1.218, -15.031], [-1.77, 8.335, -14.997], [2.488, 3.682, -14.857], [0.26, 4.824, -14.954], [2.579, 6.149, -14.957], [-1.617, 10.837, -14.825], [0.383, 7.244, -14.867], [0.527, 9.698, -14.997], [4.737, 2.573, -14.916], [-2.967, 7.644, -12.987], [-0.964, 4.236, -12.947], [1.225, 0.765, -12.947], [1.592, 7.987, -12.828], [1.238, 3.317, -12.769], [-0.983, 1.795, -12.7], [-2.256, 9.896, -12.644], [-0.724, 6.67, -12.627], [-4.891, 9.079, -12.656], [-2.851, 12.489, -12.335], [-0.01, 5.426, -10.306], [-1.525, 8.069, -10.318], [1.55, 8.063, -10.322], [-3.081, 10.798, -10.278], [1.602, 2.673, -10.28], [-1.518, 2.632, -10.27], [-4.688, 8.127, -10.277], [-1.61, 13.4, -10.22], [1.58, 6.256, -9.733], [0.006, 8.992, -9.735], [0.012, 3.609, -9.719], [-3.085, 8.969, -9.697], [1.515, 0.87, -9.68], [-1.567, 6.284, -9.665], [3.102, 3.58, -9.587], [-1.552, 11.647, -9.56], [1.56, 6.275, -7.785], [0.002, 8.974, -7.787], [0.003, 3.594, -7.774], [-3.1, 8.967, -7.763], [1.54, 0.887, -7.751], [-1.555, 6.281, -7.757], [3.102, 3.585, -7.702], [-1.554, 11.649, -7.688], [1.548, 8.066, -7.203], [0.007, 5.385, -7.197], [-1.544, 8.075, -7.189], [-1.551, 2.704, -7.18], [1.538, 2.684, -7.172], [-4.643, 8.06, -7.168], [-3.121, 10.751, -7.161], [4.656, 2.69, -7.14], [-4.65, 8.062, -5.264], [-3.111, 10.754, -5.259], [1.552, 8.068, -5.283], [-1.548, 8.071, -5.275], [3.105, 5.388, -5.27], [0.002, 5.381, -5.279], [0.001, 0.002, -5.248], [1.546, 2.688, -5.264], [-1.551, 11.65, -4.685], [1.553, 0.898, -4.674], [0.003, 8.96, -4.685], [-3.102, 8.962, -4.681], [1.551, 6.278, -4.688], [-1.554, 6.275, -4.696], [3.1, 3.591, -4.686], [-0.002, 3.591, -4.684], [-1.553, 11.656, -2.781], [1.553, 0.897, -2.781], [0.0, 8.966, -2.781], [-3.106, 8.966, -2.781], [1.553, 6.276, -2.781], [-1.553, 6.276, -2.781], [3.106, 3.586, -2.781], [0.0, 3.586, -2.781], [-4.659, 8.069, -2.193], [-3.106, 10.759, -2.193], [1.553, 8.069, -2.193], [-1.553, 8.069, -2.193], [3.106, 5.38, -2.193], [0.0, 5.38, -2.193], [0.0, 0.0, -2.193], [1.553, 2.69, -2.193], [-4.659, 8.069, -0.294], [-3.106, 10.759, -0.294], [1.553, 8.069, -0.294], [-1.553, 8.069, -0.294], [3.106, 5.38, -0.294], [0.0, 5.38, -0.294], [0.0, 0.0, -0.294], [1.553, 2.69, -0.294], [-1.553, 11.656, 0.294], [1.553, 0.897, 0.294], [0.0, 8.966, 0.294], [-3.106, 8.966, 0.294], [1.553, 6.276, 0.294], [-1.553, 6.276, 0.294], [3.106, 3.586, 0.294], [0.0, 3.586, 0.294], [-1.553, 11.656, 2.193], [1.553, 0.897, 2.193], [0.0, 8.966, 2.193], [-3.106, 8.966, 2.193], [1.553, 6.276, 2.193], [-1.553, 6.276, 2.193], [3.106, 3.586, 2.193], [0.0, 3.586, 2.193], [-4.659, 8.069, 2.781], [-3.106, 10.759, 2.781], [1.553, 8.069, 2.781], [-1.553, 8.069, 2.781], [3.106, 5.38, 2.781], [0.0, 5.38, 2.781], [0.0, 0.0, 2.781], [1.553, 2.69, 2.781], [-4.659, 8.073, 4.668], [-3.107, 10.766, 4.671], [1.557, 8.058, 4.67], [-1.552, 8.063, 4.665], [3.105, 5.379, 4.692], [0.005, 5.372, 4.677], [-0.005, 0.008, 4.678], [1.551, 2.695, 4.674], [-1.555, 11.664, 5.261], [1.549, 0.91, 5.276], [0.005, 8.958, 5.244], [-3.099, 8.968, 5.256], [1.547, 6.27, 5.307], [-1.548, 6.263, 5.274], [3.094, 3.586, 5.302], [0.003, 3.585, 5.31], [0.006, 8.962, 7.113], [-3.101, 8.972, 7.136], [-1.556, 11.668, 7.147], [-1.545, 6.257, 7.156], [1.548, 0.915, 7.163], [3.096, 3.587, 7.203], [0.006, 3.578, 7.209], [1.545, 6.27, 7.209], [0.004, 10.743, 7.691], [-1.531, 8.051, 7.725], [-3.119, 10.772, 7.735], [0.008, 0.016, 7.763], [-1.548, 2.694, 7.805], [-3.112, 5.398, 7.778], [-0.016, 5.364, 7.858], [1.547, 2.684, 7.888], [-4.665, 8.1, 9.553], [-1.582, 8.071, 9.583], [-1.561, 13.443, 9.645], [-3.084, 10.751, 9.622], [1.521, 8.064, 9.649], [3.084, 5.363, 9.689], [0.005, 5.372, 9.767], [1.59, 2.672, 9.816], [-1.542, 11.646, 10.072], [-3.12, 8.96, 10.049], [1.548, 6.306, 10.181], [3.146, 3.596, 10.266], [-0.043, 8.985, 10.249], [-1.579, 6.305, 10.327], [-4.626, 11.589, 10.386], [-0.011, 3.566, 10.451], [-0.553, 9.315, 11.913], [-4.813, 11.047, 12.105], [-2.043, 6.377, 12.071], [-1.241, 11.555, 12.194], [-0.431, 3.326, 12.207], [-2.814, 8.727, 12.155], [1.948, 6.752, 12.257], [3.774, 3.637, 12.378], [0.833, 9.034, 13.773], [-3.452, 11.35, 14.002], [0.68, 4.151, 14.13], [-1.393, 7.552, 14.103], [2.754, 3.025, 14.466], [-1.128, 10.416, 14.354], [-1.645, 2.83, 14.423], [0.811, 6.59, 14.348], [-1.221, 12.937, 14.484], [-2.648, 7.303, 16.195], [-4.558, 10.967, 16.33], [-0.534, 3.747, 16.335], [-4.765, 8.498, 16.376], [-0.667, 1.236, 16.448], [-2.762, 4.856, 16.292], [-2.41, 9.763, 16.255], [1.612, 2.635, 16.496], [-0.436, 6.176, 16.347], [0.702, 6.98, 18.361], [-1.353, 10.544, 18.376], [2.797, 3.379, 18.476], [-1.5, 8.085, 18.341], [-3.526, 11.663, 18.419], [0.551, 4.536, 18.418], [-3.818, 6.732, 18.327], [-5.864, 10.327, 18.435], [-1.753, 3.14, 18.395], [-0.649, 3.916, 20.445], [-2.714, 7.487, 20.387], [-4.756, 11.077, 20.447], [-2.846, 5.021, 20.401], [-4.898, 8.61, 20.454], [-0.757, 1.453, 20.501], [-0.516, 6.377, 20.428], [-2.55, 9.939, 20.432], [1.552, 2.818, 20.46]]}, "structure_relaxed_in_r2scan": {"lattice_angstrom": [[4.659, 2.69, 0.0], [-6.212, 10.759, 0.0], [0.125, -0.098, 37.374]], "species": ["Pt", "Pt", "Si", "Pt", "Pt", "Si", "Si", "Pt", "Pt", "Si", "Si", "Si", "Pt", "Pt", "Pt", "Pt", "Pt", "Pt", "Pt", "Al", "Al", "Al", "Al", "Al", "Al", "Al", "Al", "N", "N", "N", "N", "N", "N", "N", "N", "Al", "Al", "Al", "Al", "Al", "Al", "Al", "Al", "N", "N", "N", "N", "N", "N", "N", "N", "Al", "Al", "Al", "Al", "Al", "Al", "Al", "Al", "N", "N", "N", "N", "N", "N", "N", "N", "Al", "Al", "Al", "Al", "Al", "Al", "Al", "Al", "N", "N", "N", "N", "N", "N", "N", "N", "Al", "Al", "Al", "Al", "Al", "Al", "Al", "Al", "N", "N", "N", "N", "N", "N", "N", "N", "Al", "Al", "Al", "Al", "Al", "Al", "Al", "Al", "N", "N", "N", "N", "N", "N", "N", "N", "Al", "Al", "Al", "Al", "Al", "Al", "Al", "Al", "N", "N", "N", "N", "N", "N", "N", "N", "Al", "Al", "Al", "Al", "Al", "Al", "Al", "Al", "N", "N", "N", "N", "N", "N", "N", "N", "Al", "Al", "Al", "Al", "Al", "Al", "Al", "Al", "N", "N", "N", "N", "N", "N", "N", "N", "Si", "Si", "Si", "Pt", "Si", "Pt", "Pt", "Pt", "Pt", "Pt", "Pt", "Pt", "Si", "Si", "Pt", "Si", "Pt", "Si", "Si", "Si", "Pt", "Pt", "Pt", "Pt", "Pt", "Pt", "Si", "Si", "Si", "Pt", "Pt", "Pt", "Pt", "Pt", "Pt", "Si", "Si", "Si", "Pt", "Pt", "Pt", "Pt", "Pt", "Pt"], "cartesian_positions_angstrom": [[2.475, 1.19, -15.013], [-1.723, 8.315, -14.966], [2.531, 3.658, -14.853], [0.298, 4.815, -14.957], [2.622, 6.125, -14.954], [-1.569, 10.83, -14.808], [0.415, 7.224, -14.865], [0.57, 9.68, -14.99], [4.769, 2.56, -14.882], [-2.929, 7.627, -12.985], [-0.924, 4.237, -12.953], [1.251, 0.749, -12.93], [1.614, 7.965, -12.834], [1.256, 3.286, -12.809], [-0.976, 1.804, -12.718], [-2.261, 9.881, -12.634], [-0.701, 6.644, -12.642], [-4.865, 9.021, -12.681], [-2.816, 12.492, -12.311], [-0.017, 5.443, -10.307], [-1.533, 8.077, -10.316], [1.543, 8.059, -10.328], [-3.078, 10.794, -10.282], [1.603, 2.678, -10.304], [-1.515, 2.632, -10.287], [-4.693, 8.129, -10.286], [-1.624, 13.393, -10.213], [1.581, 6.256, -9.725], [0.004, 8.992, -9.729], [0.009, 3.616, -9.726], [-3.095, 8.963, -9.682], [1.51, 0.87, -9.687], [-1.581, 6.289, -9.659], [3.092, 3.588, -9.578], [-1.55, 11.636, -9.544], [1.561, 6.274, -7.798], [0.001, 8.976, -7.798], [0.002, 3.596, -7.797], [-3.104, 8.967, -7.772], [1.537, 0.889, -7.769], [-1.56, 6.285, -7.768], [3.098, 3.588, -7.712], [-1.555, 11.648, -7.692], [1.546, 8.066, -7.195], [0.004, 5.387, -7.194], [-1.545, 8.078, -7.181], [-1.55, 2.708, -7.174], [1.535, 2.685, -7.17], [-4.644, 8.06, -7.157], [-3.126, 10.753, -7.155], [4.654, 2.692, -7.137], [-4.651, 8.062, -5.265], [-3.115, 10.755, -5.263], [1.549, 8.068, -5.286], [-1.55, 8.073, -5.279], [3.105, 5.391, -5.274], [0.001, 5.382, -5.286], [-0.001, 0.004, -5.253], [1.543, 2.689, -5.271], [-1.553, 11.652, -4.679], [1.551, 0.9, -4.668], [0.002, 8.962, -4.677], [-3.102, 8.963, -4.674], [1.55, 6.279, -4.682], [-1.555, 6.276, -4.69], [3.099, 3.592, -4.681], [-0.003, 3.593, -4.678], [-1.553, 11.656, -2.781], [1.553, 0.897, -2.781], [0.0, 8.966, -2.781], [-3.106, 8.966, -2.781], [1.553, 6.276, -2.781], [-1.553, 6.276, -2.781], [3.106, 3.586, -2.781], [0.0, 3.586, -2.781], [-4.659, 8.069, -2.193], [-3.106, 10.759, -2.193], [1.553, 8.069, -2.193], [-1.553, 8.069, -2.193], [3.106, 5.38, -2.193], [0.0, 5.38, -2.193], [0.0, 0.0, -2.193], [1.553, 2.69, -2.193], [-4.659, 8.069, -0.294], [-3.106, 10.759, -0.294], [1.553, 8.069, -0.294], [-1.553, 8.069, -0.294], [3.106, 5.38, -0.294], [0.0, 5.38, -0.294], [0.0, 0.0, -0.294], [1.553, 2.69, -0.294], [-1.553, 11.656, 0.294], [1.553, 0.897, 0.294], [0.0, 8.966, 0.294], [-3.106, 8.966, 0.294], [1.553, 6.276, 0.294], [-1.553, 6.276, 0.294], [3.106, 3.586, 0.294], [0.0, 3.586, 0.294], [-1.553, 11.656, 2.193], [1.553, 0.897, 2.193], [0.0, 8.966, 2.193], [-3.106, 8.966, 2.193], [1.553, 6.276, 2.193], [-1.553, 6.276, 2.193], [3.106, 3.586, 2.193], [0.0, 3.586, 2.193], [-4.659, 8.069, 2.781], [-3.106, 10.759, 2.781], [1.553, 8.069, 2.781], [-1.553, 8.069, 2.781], [3.106, 5.38, 2.781], [0.0, 5.38, 2.781], [0.0, 0.0, 2.781], [1.553, 2.69, 2.781], [-4.655, 8.073, 4.674], [-3.104, 10.765, 4.676], [1.56, 8.057, 4.675], [-1.549, 8.062, 4.67], [3.105, 5.378, 4.697], [0.008, 5.372, 4.682], [-0.004, 0.007, 4.682], [1.552, 2.695, 4.676], [-1.551, 11.664, 5.256], [1.55, 0.91, 5.264], [0.01, 8.957, 5.238], [-3.094, 8.967, 5.252], [1.549, 6.271, 5.306], [-1.544, 6.262, 5.269], [3.095, 3.586, 5.296], [0.004, 3.584, 5.3], [0.015, 8.961, 7.116], [-3.093, 8.969, 7.147], [-1.551, 11.665, 7.152], [-1.537, 6.257, 7.159], [1.551, 0.914, 7.157], [3.098, 3.583, 7.206], [0.007, 3.575, 7.208], [1.549, 6.271, 7.222], [0.008, 10.741, 7.671], [-1.519, 8.05, 7.714], [-3.118, 10.773, 7.711], [0.014, 0.017, 7.74], [-1.545, 2.69, 7.79], [-3.102, 5.4, 7.768], [-0.011, 5.358, 7.844], [1.546, 2.681, 7.868], [-4.654, 8.105, 9.549], [-1.566, 8.079, 9.591], [-1.558, 13.437, 9.634], [-3.082, 10.746, 9.614], [1.535, 8.066, 9.656], [3.081, 5.356, 9.688], [0.01, 5.369, 9.771], [1.586, 2.661, 9.814], [-1.54, 11.647, 10.029], [-3.106, 8.958, 10.014], [1.556, 6.302, 10.157], [3.146, 3.584, 10.228], [-0.024, 8.996, 10.224], [-1.567, 6.311, 10.321], [-4.626, 11.58, 10.365], [-0.016, 3.556, 10.44], [-0.456, 9.32, 11.921], [-4.825, 11.033, 12.096], [-2.024, 6.436, 12.075], [-1.216, 11.521, 12.151], [-0.465, 3.31, 12.199], [-2.721, 8.772, 12.142], [1.934, 6.808, 12.237], [3.758, 3.615, 12.327], [0.903, 9.004, 13.801], [-3.447, 11.349, 13.969], [0.677, 4.149, 14.092], [-1.376, 7.605, 14.134], [2.76, 2.992, 14.435], [-1.163, 10.371, 14.321], [-1.64, 2.798, 14.364], [0.836, 6.582, 14.347], [-1.203, 12.926, 14.432], [-2.692, 7.289, 16.173], [-4.585, 10.967, 16.31], [-0.562, 3.731, 16.304], [-4.815, 8.49, 16.348], [-0.687, 1.235, 16.415], [-2.779, 4.853, 16.274], [-2.452, 9.753, 16.234], [1.592, 2.632, 16.454], [-0.452, 6.158, 16.319], [0.662, 6.992, 18.338], [-1.394, 10.554, 18.366], [2.755, 3.394, 18.443], [-1.537, 8.089, 18.3], [-3.562, 11.68, 18.398], [0.523, 4.549, 18.384], [-3.86, 6.751, 18.316], [-5.907, 10.353, 18.407], [-1.788, 3.159, 18.354], [-0.699, 3.956, 20.393], [-2.757, 7.532, 20.352], [-4.812, 11.113, 20.412], [-2.897, 5.055, 20.381], [-4.948, 8.658, 20.435], [-0.81, 1.494, 20.467], [-0.569, 6.418, 20.396], [-2.591, 9.973, 20.421], [1.505, 2.852, 20.432]]}}], "notes_on_the_results": {"notes": ["the search could add or remove atoms at the chemical potentials given, as if from a reservoir, and the interface energy includes what that gained; had the two crystals been their only source, with pure elements left over, the same cells would give 2.21 J/m², or less if those elements reacted in turn", "the learned potential has this contact's own cell up to 4% from r²SCAN's, so its choice of cells, and the strain energy that the interface energy rests on, are less sure"]}, "run_times": ["structure search with the learned potential PET-MAD, 3 runs (102 to 207 atoms): 664 to 1,056 s each on 16 vCPUs (AMD EPYC).", "r²SCAN relaxation in our DFT code, 3 runs (102 to 207 atoms): 181 to 1,503 s each on 16 vCPUs (Intel Xeon).", "r²SCAN single point in our DFT code (174 atoms): 836 s on 16 vCPUs (Intel Xeon).", "r²SCAN single point in our DFT code, 2 runs (102 to 207 atoms): 98 to 225 s each on 16 vCPUs (Intel Xeon)."]}